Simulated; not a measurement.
{"formula": "V2Pd9Ga", "space_group": "P4/mmm", "property": "altermagnetism and spin splitting", "method": {"name": "r²SCAN", "program": "dft", "known_error": "Its classing of a given order agreed with a second analysis for all 137 antiferromagnets in our tests, so it is as sure as the calculated order and structure."}, "notes": ["The remaining notes are on the crystal's structure and ground state.", "r²SCAN can give a metal moments that are too large, or that the real one lacks, and can choose the wrong order."], "values": {"is_altermagnet": false, "largest_spin_moment_within_a_sphere_μB": 1.65}, "structure": {"cell": {"a": 3.864, "c": 11.707}, "sites": [["V", "2g", 0, 0, 0.3291], ["Pd", "1c", 0.5, 0.5, 0], ["Pd", "2e", 0, 0.5, 0.5], ["Pd", "2h", 0.5, 0.5, 0.3344], ["Pd", "4i", 0, 0.5, 0.1694], ["Ga", "1a", 0, 0, 0]], "relaxed_in": "r²SCAN", "starting_structure": "a calculated one from the Alexandria database"}, "ground_state": {"method": "r²SCAN", "program": "dft", "energy_above_hull_meV_per_atom": 3, "magnetic_order": "antiferromagnetic"}, "notes_on_the_results": {"notes": ["In the calculated order, spins are opposed in all of the V–V pairs at 3.86 Å and in all at 4.00 Å. The real crystal's pattern can be another.", "It isn't an altermagnet, since a translation takes one spin's atoms to the other's, which makes the two spins' bands the same at every k-point. None of the orders that were searched is one."]}}